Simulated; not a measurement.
{"formula": "Ba7Sr2Ag2", "space_group": "Cm", "property": "a calculation that gave no result", "of": {"calculation": "the analysis of the Fermi level", "settings": {"has_empty_d": true}}, "method": {"name": "the analysis of the Fermi level, for the crystal as relaxed in r²SCAN", "program": "dft"}, "caution": "The crystal's structure or ground state is in some doubt; see the notes after the results.", "structure": {"cell": {"a": 24.793, "b": 4.43, "c": 12.212, "beta": 115.8}, "sites": [["Ba", "2a", 0, 0, 0], ["Ba", "2a", 0.0119, 0, 0.6553], ["Ba", "2a", 0.179, 0, 0.0313], ["Ba", "2a", 0.3406, 0, 0.6386], ["Ba", "2a", 0.4942, 0, 0.3298], ["Ba", "2a", 0.6625, 0, 0.3451], ["Ba", "2a", 0.6856, 0, 0.7125], ["Sr", "2a", 0.3419, 0, 0.0046], ["Sr", "2a", 0.8348, 0, 0.3121], ["Ag", "2a", 0.1049, 0, 0.4887], ["Ag", "2a", 0.5695, 0, 0.8831]], "relaxed_in": "r²SCAN", "starting_structure": "a calculated one from the Alexandria database"}, "ground_state": {"method": "r²SCAN", "program": "dft", "energy_above_hull_meV_per_atom": 29, "magnetic_order": "antiferromagnetic", "kind_of_order_is_decided_in_this_method": false}, "notes_on_the_results": {"notes": ["The DFT code has no result, since this run didn't finish.", "The remaining notes are on the crystal's structure and ground state.", "The crystal's relaxation began in space group Imm2 with 11 atoms in the primitive cell, and didn't keep that symmetry.", "The magnetic order is undecided, since the lowest states are too close to rank with confidence. DFT often gives a metal weak moments that the real one lacks, so this one's may not be real.", "Against the structure on which the magnetic orders were first compared, the lowest one's relaxation strains the crystal by up to 3.3% and shifts atoms by up to 0.43 Å.", "Relaxed from the crystal's structure, a start with parallel spins ends as low or lower, so the magnetic order is in doubt."]}, "run_times": {"this_calculation": ["r²SCAN single point with density of states, with its SCF unconverged, 2 runs (22 atoms, 8×8×8 k-mesh, 15×15×15 k-mesh for the density of states, spin-polarised): 3.8 to 7.7 h each on 32 vCPUs (AMD EPYC).", "r²SCAN single point with density of states, out of memory (22 atoms, 8×8×8 k-mesh, 15×15×15 k-mesh for the density of states, spin-polarised): 8 s on 32 vCPUs (AMD EPYC).", "Together these used 370 vCPU-hours."]}}